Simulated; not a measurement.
{"formula": "WB4", "space_group": "P6_3/mmc", "property": "relaxed structure and ground state", "method": {"name": "PBE0", "program": "dft", "in_general": "The crystal is relaxed with density functional theory in a plane-wave PAW code, using PBE0, a hybrid functional with a quarter of exact exchange, with spin. DFT starts from a learned potential's guess (PET-MAD or PET-OMat) where that lies near the starting structure, and from the starting structure too where the guess goes far. A few collinear magnetic orders are tried wherever a moment survives, and the relaxation keeps the starting symmetry unless such an order lowers it. All this is at 0 K, for perfectly ordered crystals, without zero-point energy, spin–orbit coupling, a Hubbard U or long-range dispersion forces. Here r²SCAN relaxes each crystal first and searches its magnetic orders. PBE0 then relaxes it again on a coarser k-mesh, and its energy is corrected to the usual mesh by the change that r²SCAN shows between the two. In HSE06, where we tested it, that leaves an error of about 2 meV per atom in an insulator, and up to 20 in a metal. Where both functionals give a crystal no moments and a gap of over 0.15 eV, and r²SCAN shows that the coarser mesh displaces its structure, that is corrected in the same way.", "caveats": ["Two compounds called WB₄ have this group. This is the stoichiometric one, made under high pressure, and a model of the usual one, which is about WB₄.₂, is calculated apart."]}, "notes": ["PBE0 began from r²SCAN's result, and ran on a coarser k-mesh. Its energy is corrected to the usual mesh by the change that r²SCAN shows between the two, which in a metal leaves it uncertain by 5 to 20 meV per atom."], "structure": {"cell": {"a": 2.941, "c": 10.926}, "sites": [["W", "2c", "1/3", "2/3", 0.25], ["B", "4f", "1/3", "2/3", 0.0463], ["B", "4f", "1/3", "2/3", 0.6113]], "relaxed_in": "PBE0", "starting_structure": "a calculated one from the Open Quantum Materials Database", "before_relaxation": {"space_group": "P6_3/mmc", "cell": {"a": 2.951, "c": 10.999}, "sites": [["W", "2c", "1/3", "2/3", 0.25], ["B", "4f", "1/3", "2/3", 0.0454], ["B", "4f", "1/3", "2/3", 0.6109]]}}, "values": {"volume_Å3_per_atom": 8.18, "density_g_per_cm3": 9.22, "formation_energy_eV_per_atom": -0.243, "band_gap_eV": 0.0, "magnetic_order": "none"}, "notes_on_the_results": {"notes": ["Relaxed WB₄: space group P6_3/mmc, 10 atoms in the primitive cell, 8.18 Å³ per atom, 9.22 g/cm³", "Neighbours: W has 8 B (2 at 2.23 and 6 at 2.28 Å) and 6 W at 2.94 Å. B1 has 7 B (1 at 1.72, 3 at 1.84 and 3 at 1.98 Å) and 1 W at 2.23 Å. B2 has 4 B (1 at 1.72 and 3 at 1.84 Å) and 3 W at 2.28 Å.", "Formation energy: −0.243 eV per atom, from bcc W (space group Im-3m) and α-rhombohedral B (space group R-3m).", "Magnetism: no moments. No lower state with moments came from a search in r²SCAN, or from a start with high spins in PBE0.", "r²SCAN had relaxed the crystal to 8.26 Å³ per atom.", "Band gap (PBE0): none, so it is a metal."]}, "run_times": {"this_calculation": ["The learned potential PET-MAD, first guess at the structure, which DFT may not use (10 atoms): 15 s on 4 vCPUs (AMD EPYC).", "r²SCAN single point, 6 runs (10 atoms): from 4 s (243 k-points) to 10 s (576 k-points, spin-polarised, light settings) on 4 vCPUs (AMD EPYC), summing to 37 s.", "r²SCAN relaxation (10 atoms, 676 k-points, 7 steps): 12 s on 4 vCPUs (AMD EPYC).", "PBE0 single point, 3 runs (10 atoms, 243 k-points): from 28 s to 79 s (spin-polarised) on 16 vCPUs (Intel Xeon), summing to 3.0 min.", "PBE0 relaxation (10 atoms, 243 k-points, 8 steps): 1.9 min on 16 vCPUs (AMD EPYC).", "Together these used 83 vCPU-minutes."]}}